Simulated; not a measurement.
{"formula": "Rh3Pd2Ga3", "space_group": "Immm", "property": "relaxed structure and formation energy", "method": {"name": "r²SCAN", "program": "dft", "known_error": "On alloys and other crystals with few anions or none in our tests, it missed measured formation enthalpies by 0.05 eV per atom and volumes by 1.5% on average. Its competing phases and elements may have used any of our builds. Put on one zero, their energies agreed within 0.13 meV per atom in nine of ten, but about one magnetic run in fifty ended in another state."}, "notes": ["A learned potential took the relaxation's first steps, and DFT finished it. No distortion of lower symmetry was looked for, except any that an order of spins or orbitals brings, so the crystal may be unstable against one.", "The hull is built from a list of measured and predicted phases of these elements, in the same method. Most of those were relaxed by a learned potential and then loosely by DFT, which in a few left the potential's cell as it was.", "In our tests the cohesive energies of 22 transition metals missed by 0.4 eV per atom on average, and a compound carries its elements' errors in proportion.", "The states at the Fermi level are averaged over about 0.1 eV.", "A label such as Rh1 counts that element's sites, in the structure's order.", "The formation energy is relative to fcc Rh, fcc Pd (ferromagnetic in r²SCAN, unlike the real metal; the moments lower that metal by about 10 meV per Pd atom) and α-Ga.", "Our list of phases has no other structure of this formula, so none was compared."], "structure": {"cell": {"a": 2.993, "b": 4.318, "c": 17.304}, "sites": [["Rh", "2a", 0, 0, 0], ["Rh", "4j", 0.5, 0, 0.3816], ["Pd", "4i", 0, 0, 0.2362], ["Ga", "2c", 0.5, 0.5, 0], ["Ga", "4j", 0.5, 0, 0.1222]], "relaxed_in": "r²SCAN", "before_relaxation": {"source": "a calculated one from the Alexandria database", "space_group": "Immm", "cell": {"a": 3.018, "b": 4.371, "c": 17.507}, "sites": [["Rh", "2a", 0, 0, 0], ["Rh", "4j", 0.5, 0, 0.3818], ["Pd", "4i", 0, 0, 0.2372], ["Ga", "2c", 0.5, 0.5, 0], ["Ga", "4j", 0.5, 0, 0.1228]]}}, "values": {"formation_energy_eV_per_atom": -0.563, "energy_above_hull_meV_per_atom": 44, "cohesive_energy_eV_per_atom": 4.69, "band_gap_eV": 0.0, "states_at_fermi_level_per_eV_per_atom": 0.64, "unenhanced_sommerfeld_coefficient_mJ_per_K2_per_mol_of_atoms": 1.51, "density_g_per_cm3": 10.85, "volume_Å3_per_atom": 13.98, "magnetic_order": "none", "dimensions_of_bonding": 3, "is_polar": false, "nearest_neighbours_Å": {"Pd–Ga": 2.48, "Rh–Ga": 2.54}, "neighbours": {"Rh1": "8 Ga (4 at 2.59 and 4 at 2.63 Å) and 6 Rh (4 at 2.98 and 2 at 2.99 Å)", "Rh2": "6 Ga (2 at 2.54 and 4 at 2.63 Å), 4 Pd (2 at 2.93 and 2 at 2.97 Å) and 4 Rh (2 at 2.98 and 2 at 2.99 Å)", "Pd": "2 Ga at 2.48 Å, 6 Pd (4 at 2.67 and 2 at 2.99 Å) and 4 Rh (2 at 2.93 and 2 at 2.97 Å)", "Ga1": "8 Rh (4 at 2.54 and 4 at 2.63 Å) and 6 Ga (2 at 2.99 and 4 at 3.02 Å)", "Ga2": "2 Pd at 2.48 Å, 6 Rh (2 at 2.59 and 4 at 2.63 Å) and 4 Ga (2 at 2.99 and 2 at 3.02 Å)"}, "lowest_mixture_of_other_formulas": [{"formula": "Pd2Ga", "space_group": "Pnma", "share_of_atoms": 0.375, "formation_energy_eV_per_atom": -0.645, "structure_is_from": "the Materials Project"}, {"formula": "Rh2Ga", "space_group": "Pnma", "share_of_atoms": 0.375, "formation_energy_eV_per_atom": -0.487, "structure_is_from": "Alexandria"}, {"formula": "RhGa", "space_group": "Pm-3m", "share_of_atoms": 0.25, "formation_energy_eV_per_atom": -0.727, "structure_is_from": "the Materials Project"}], "energy_above_that_mixture_meV_per_atom": 44}, "notes_on_the_results": {"notes": ["No lower state came from starting with parallel or opposed spins."]}, "run_times": {"relaxation_and_ground_state": ["The learned potential PET-MAD, first guess at the structure, which DFT may not use (8 atoms): 9 s on 4 vCPUs (AMD EPYC).", "r²SCAN single point, 9 runs (8 atoms): from 10 s (336 k-points, light settings) to 19 s (768 k-points) on 4 vCPUs (AMD EPYC), summing to 2.3 min.", "r²SCAN single point, 4 runs (16 atoms, spin-polarised, light settings): from 14 s (168 k-points) to 41 s (200 k-points) on 16 vCPUs, summing to 99 s.", "r²SCAN relaxation (8 atoms, 400 k-points, 5 steps): 10 s on 16 vCPUs (AMD EPYC).", "r²SCAN single point with band energies (8 atoms, 405 k-points, bands at 340 k-points): 14 s on 16 vCPUs (AMD EPYC).", "Together these used 42 vCPU-minutes."]}}